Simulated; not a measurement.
{"series": "Wet etching by H₃PO₄, with 6 further water molecules: Si(OSiH₃)–OSiH₃, with OH or F on the centre", "what_changes": "the number of F groups on the centre", "about": "These values are gathered from the members' own records, and the series may have further members that aren't given here. A pair of members is compared in the methods that have both. The methods disagree on it if two put it in opposite orders, each by more than any stated margin, and it's otherwise too close to tell if one is within that margin. Signs are counted likewise. A percentage is null where the mean size is within the margin. Agreement between methods doesn't show that they're right.", "quantities": [{"quantity": "the free-energy barrier at 25 °C, in kJ/mol, as the largest rise from the separate reactants, their complex or an intermediate", "methods_and_checks": ["Each cluster is a free molecule, whose name gives the bond that breaks after a dash, or as atoms 1 and 2 of its SMILES, and one step's rate isn't a film's etch rate. The functionals' values are def2-TZVPD single points by PySCF 2.15.1, in SMD water unless another continuum is named, on B3LYP-D4's structures, which a learned potential proposed, and with B3LYP-D4's vibrations. Any CCSD(T) is Psi4 1.11's DLPNO, with MP2's correction to the basis limit and ωB97M-V's solvation. The separate reactants are the cluster alone, and the etchant with its waters, each at 1 mol/L but for water, which is pure. Every method's barrier is along the path whose top is the lowest found by ωB97M-V, though it may start from a minimum beside that path, and every method's highest free energy is on that same path, which needn't be the lowest by the other methods. These calculations missed their check against measurements. ωB97M-V's barriers are 13 kJ/mol (17%) off on average for molecules in water, and order 49 of 53 clearly different pairs rightly, but its differences are about as far off as the measured ones are large. Against films' etch rates it's 27 kJ/mol (30%) off for Si, Ge and their compounds, and 44 (54%) too low for metals' oxides. It orders only 24 of 35 clear pairs of films rightly, and wrongly makes nitride faster than silica in dilute HF, and Ge slower than Si in H₂O₂."], "members": [{"member": "Si(OSiH₃)(OH)₂–OSiH₃", "note": "Associative.", "ωB97M-V": 71.6, "PBE0-D3(BJ)": 71.0, "r²SCAN-D4": 66.3, "LC-ωPBE-D3(BJ)": 72.4, "ωB97M-V in C-PCM": 80.5}, {"member": "Si(OSiH₃)F₂–OSiH₃", "note": "Associative.", "ωB97M-V": 66.9, "PBE0-D3(BJ)": 69.1, "r²SCAN-D4": 62.4, "LC-ωPBE-D3(BJ)": 67.5, "ωB97M-V in C-PCM": 95.6}], "agreement": {"margin": 4.0, "all methods": {"on_each_member's_sign": {"agree": 2, "disagree": 0}, "on_each_pair's_order": {"agree": 0, "disagree": 1}}, "PBE0-D3(BJ) against ωB97M-V": {"on_each_member's_sign": {"agree": 2, "disagree": 0}, "on_each_pair's_order": {"agree": 0, "disagree": 0, "too_close_to_tell": 1}, "mean_difference": 0.8, "mean_absolute_difference_as_percent_of_the_mean_size": 2.0, "mean_absolute_difference_in_changes_between_members_as_percent_of_their_mean_size": 59.6}, "r²SCAN-D4 against ωB97M-V": {"on_each_member's_sign": {"agree": 2, "disagree": 0}, "on_each_pair's_order": {"agree": 0, "disagree": 0, "too_close_to_tell": 1}, "mean_difference": -4.9, "mean_absolute_difference_as_percent_of_the_mean_size": 7.1, "mean_absolute_difference_in_changes_between_members_as_percent_of_their_mean_size": 17.0}, "LC-ωPBE-D3(BJ) against ωB97M-V": {"on_each_member's_sign": {"agree": 2, "disagree": 0}, "on_each_pair's_order": {"agree": 1, "disagree": 0}, "mean_difference": 0.7, "mean_absolute_difference_as_percent_of_the_mean_size": 1.0, "mean_absolute_difference_in_changes_between_members_as_percent_of_their_mean_size": 4.3}, "ωB97M-V in C-PCM against ωB97M-V": {"on_each_member's_sign": {"agree": 2, "disagree": 0}, "on_each_pair's_order": {"agree": 0, "disagree": 1}, "mean_difference": 18.8, "mean_absolute_difference_as_percent_of_the_mean_size": 27.1, "mean_absolute_difference_in_changes_between_members_as_percent_of_their_mean_size": 421.3}}}, {"quantity": "the path's highest free energy above the separate reactants at 25 °C, in kJ/mol", "methods_and_checks": ["Each cluster is a free molecule, whose name gives the bond that breaks after a dash, or as atoms 1 and 2 of its SMILES, and one step's rate isn't a film's etch rate. The functionals' values are def2-TZVPD single points by PySCF 2.15.1, in SMD water unless another continuum is named, on B3LYP-D4's structures, which a learned potential proposed, and with B3LYP-D4's vibrations. Any CCSD(T) is Psi4 1.11's DLPNO, with MP2's correction to the basis limit and ωB97M-V's solvation. The separate reactants are the cluster alone, and the etchant with its waters, each at 1 mol/L but for water, which is pure. Every method's barrier is along the path whose top is the lowest found by ωB97M-V, though it may start from a minimum beside that path, and every method's highest free energy is on that same path, which needn't be the lowest by the other methods. These calculations missed their check against measurements. ωB97M-V's barriers are 13 kJ/mol (17%) off on average for molecules in water, and order 49 of 53 clearly different pairs rightly, but its differences are about as far off as the measured ones are large. Against films' etch rates it's 27 kJ/mol (30%) off for Si, Ge and their compounds, and 44 (54%) too low for metals' oxides. It orders only 24 of 35 clear pairs of films rightly, and wrongly makes nitride faster than silica in dilute HF, and Ge slower than Si in H₂O₂."], "members": [{"member": "Si(OSiH₃)(OH)₂–OSiH₃", "ωB97M-V": 71.6, "PBE0-D3(BJ)": 71.0, "r²SCAN-D4": 66.3, "LC-ωPBE-D3(BJ)": 72.4, "ωB97M-V in C-PCM": 80.5}, {"member": "Si(OSiH₃)F₂–OSiH₃", "ωB97M-V": 66.9, "PBE0-D3(BJ)": 69.1, "r²SCAN-D4": 62.4, "LC-ωPBE-D3(BJ)": 67.5, "ωB97M-V in C-PCM": 95.6}], "agreement": {"margin": 4.0, "all methods": {"on_each_member's_sign": {"agree": 2, "disagree": 0}, "on_each_pair's_order": {"agree": 0, "disagree": 1}}, "PBE0-D3(BJ) against ωB97M-V": {"on_each_member's_sign": {"agree": 2, "disagree": 0}, "on_each_pair's_order": {"agree": 0, "disagree": 0, "too_close_to_tell": 1}, "mean_difference": 0.8, "mean_absolute_difference_as_percent_of_the_mean_size": 2.0, "mean_absolute_difference_in_changes_between_members_as_percent_of_their_mean_size": 59.6}, "r²SCAN-D4 against ωB97M-V": {"on_each_member's_sign": {"agree": 2, "disagree": 0}, "on_each_pair's_order": {"agree": 0, "disagree": 0, "too_close_to_tell": 1}, "mean_difference": -4.9, "mean_absolute_difference_as_percent_of_the_mean_size": 7.1, "mean_absolute_difference_in_changes_between_members_as_percent_of_their_mean_size": 17.0}, "LC-ωPBE-D3(BJ) against ωB97M-V": {"on_each_member's_sign": {"agree": 2, "disagree": 0}, "on_each_pair's_order": {"agree": 1, "disagree": 0}, "mean_difference": 0.7, "mean_absolute_difference_as_percent_of_the_mean_size": 1.0, "mean_absolute_difference_in_changes_between_members_as_percent_of_their_mean_size": 4.3}, "ωB97M-V in C-PCM against ωB97M-V": {"on_each_member's_sign": {"agree": 2, "disagree": 0}, "on_each_pair's_order": {"agree": 0, "disagree": 1}, "mean_difference": 18.8, "mean_absolute_difference_as_percent_of_the_mean_size": 27.1, "mean_absolute_difference_in_changes_between_members_as_percent_of_their_mean_size": 421.3}}}, {"quantity": "the free energy of the whole reaction with the neutral reagent, between separate molecules with no explicit water at 25 °C, in kJ/mol", "methods_and_checks": ["Each cluster is a free molecule, whose name gives the bond that breaks after a dash, or as atoms 1 and 2 of its SMILES, and one step's rate isn't a film's etch rate. The functionals' values are def2-TZVPD single points by PySCF 2.15.1, in SMD water unless another continuum is named, on B3LYP-D4's structures, which a learned potential proposed, and with B3LYP-D4's vibrations. Any CCSD(T) is Psi4 1.11's DLPNO, with MP2's correction to the basis limit and ωB97M-V's solvation. The separate reactants are the cluster alone, and the etchant with its waters, each at 1 mol/L but for water, which is pure.", "Against eight measured equilibria, ωB97M-V's net reactions are 28 kJ/mol (109%) too favourable for the four in which HF replaces a borate's OH, and 6 (47%) off on average for the rest."], "members": [{"member": "Si(OSiH₃)(OH)₂–OSiH₃", "ωB97M-V": 14.0, "PBE0-D3(BJ)": 14.1, "r²SCAN-D4": 15.2, "LC-ωPBE-D3(BJ)": 12.8, "CCSD(T)": 15.6, "ωB97M-V in C-PCM": 17.2}, {"member": "Si(OSiH₃)F₂–OSiH₃", "ωB97M-V": 22.4, "PBE0-D3(BJ)": 22.9, "r²SCAN-D4": 22.5, "LC-ωPBE-D3(BJ)": 22.6, "CCSD(T)": 23.3, "ωB97M-V in C-PCM": 24.5}], "agreement": {"margin": 4.0, "all methods": {"on_each_member's_sign": {"agree": 2, "disagree": 0}, "on_each_pair's_order": {"agree": 1, "disagree": 0}}, "PBE0-D3(BJ) against ωB97M-V": {"on_each_member's_sign": {"agree": 2, "disagree": 0}, "on_each_pair's_order": {"agree": 1, "disagree": 0}, "mean_difference": 0.3, "mean_absolute_difference_as_percent_of_the_mean_size": 1.6, "mean_absolute_difference_in_changes_between_members_as_percent_of_their_mean_size": 4.8}, "r²SCAN-D4 against ωB97M-V": {"on_each_member's_sign": {"agree": 2, "disagree": 0}, "on_each_pair's_order": {"agree": 1, "disagree": 0}, "mean_difference": 0.65, "mean_absolute_difference_as_percent_of_the_mean_size": 3.6, "mean_absolute_difference_in_changes_between_members_as_percent_of_their_mean_size": 13.1}, "LC-ωPBE-D3(BJ) against ωB97M-V": {"on_each_member's_sign": {"agree": 2, "disagree": 0}, "on_each_pair's_order": {"agree": 1, "disagree": 0}, "mean_difference": -0.5, "mean_absolute_difference_as_percent_of_the_mean_size": 3.8, "mean_absolute_difference_in_changes_between_members_as_percent_of_their_mean_size": 16.7}, "CCSD(T) against ωB97M-V": {"on_each_member's_sign": {"agree": 2, "disagree": 0}, "on_each_pair's_order": {"agree": 1, "disagree": 0}, "mean_difference": 1.25, "mean_absolute_difference_as_percent_of_the_mean_size": 6.9, "mean_absolute_difference_in_changes_between_members_as_percent_of_their_mean_size": 8.3}, "ωB97M-V in C-PCM against ωB97M-V": {"on_each_member's_sign": {"agree": 2, "disagree": 0}, "on_each_pair's_order": {"agree": 1, "disagree": 0}, "mean_difference": 2.65, "mean_absolute_difference_as_percent_of_the_mean_size": 14.6, "mean_absolute_difference_in_changes_between_members_as_percent_of_their_mean_size": 13.1}}}]}